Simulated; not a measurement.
{"formula": "CaGaF5", "space_group": "C2/c", "property": "effective masses", "method": {"name": "r²SCAN without spin–orbit coupling or phonons, as the bare bands' conductivity masses, averaged over each edge's carriers at 300 K", "program": "The DFT code and BoltzTraP2 26.3.1", "known_error": "We have no test on bands as narrow as its holes', whose masses depend strongly on the functional, and whose real carriers often hop as small polarons, while in our tests the electrons' masses of 12 semiconductors were 8% off HSE06's."}, "notes": ["A carrier's mass is the harmonic mean over directions.", "The distance to the next band is the least at one k-point, among the states within 0.1 eV of the edge.", "The remaining notes are on the crystal's structure and ground state.", "The gap of a halide in r²SCAN is typically 25 to 35% too narrow, by our tests."], "structure": {"cell": {"a": 8.915, "b": 6.408, "c": 7.56, "beta": 115.21}, "sites": [["Ca", "4e", 0, 0.4552, 0.25], ["Ga", "4a", 0, 0, 0], ["F", "4e", 0, 0.0739, 0.25], ["F", "8f", 0.0127, 0.2924, 0.9714], ["F", "8f", 0.2271, 0.0206, 0.6173]], "relaxed_in": "r²SCAN", "starting_structure": "a calculated one, made by putting other elements into a structure from the Materials Project or the Crystallography Open Database and relaxing it with the learned potential PET-OMat"}, "values": {"electron_mass_mₑ": 0.61, "electron_masses_by_direction_mₑ": {"along c": 0.59, "normal to the bc plane": 0.62, "along b": 0.62}, "electron_density_of_states_mass_mₑ": 0.6, "effective_density_of_conduction_states_at_300_K_per_cm3": 1.2e+19, "conduction_bottom_at": "Γ", "distance_to_the_next_conduction_band_eV": 2.72, "hole_mass_mₑ": 8.4, "hole_masses_by_direction_mₑ": {"at 10° from the normal to the bc plane": 5.3, "along b": 7.6, "at 10° from c": 27}, "hole_density_of_states_mass_mₑ": 7.9, "effective_density_of_valence_states_at_300_K_per_cm3": 5.6e+20, "valence_top_at": "Γ", "distance_to_the_next_valence_band_eV": 0.0}, "ground_state": {"method": "r²SCAN", "program": "dft", "energy_above_hull_meV_per_atom": 0, "magnetic_order": "none"}, "run_times": {"this_property": ["r²SCAN single point with band energies, 5 runs (14 atoms, 60 k-points): from 7 s (bands at 78 k-points) to 19 s (bands at 320 k-points) on 16 vCPUs (AMD EPYC), summing to 62 s.", "BoltzTraP2, band interpolation and Boltzmann transport (14 atoms, 8 bands, 497 irreducible k-points): 8 s on 4 vCPUs (AMD EPYC).", "Together these used 17 vCPU-minutes."]}}